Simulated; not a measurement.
{"formula": "CsMnCmSe3", "space_group": "Cmcm", "property": "magnetic ordering temperature, exchange couplings and magnons", "method": {"name": "r²SCAN linear response, with a classical Monte Carlo", "program": "The DFT code and UppASD 6.0.2", "known_error": "On insulators it came within a fifth of the measured ordering temperature for 10 of 16 in our first test, but within a quarter for only 3 of 11 in a second, where it gave 0.5 to 5 times the measured one."}, "notes": ["These values belong to the calculated collinear order, which may well not be the real one, and another order would have others.", "The spins are turned slightly, with all the electrons free to relax, and the energy is mapped on E = −Σ J e·e over pairs of unit vectors, so a positive J favours parallel spins.", "The response is on a k-mesh of 36 points, with 252 empty bands and a smearing of 0.05 eV.", "The Curie–Weiss temperature is much rougher than an ordering temperature, and can have the wrong sign where couplings compete.", "For Cr, Mn, Fe and Ni, r²SCAN's couplings are about 1.1 to 1.7 times too strong (judging by Alaei et al., arXiv:2504.15764). Classical spins order too low, which partly hides that in the temperature.", "The remaining notes are on the crystal's structure and ground state.", "Nearly all the compounds of Cm from which the hull is built are copies of like elements' compounds, so a missing competing phase is likelier than usual.", "Without a U, the gap in r²SCAN+rVV10 of a compound with moments on an open d shell can be several times too narrow.", "r²SCAN+rVV10 can choose the wrong magnetic order, or give one to a crystal that really has none."], "caution": "Some of these results are doubtful; see the notes after them.", "structure": {"cell": {"a": 4.236, "b": 15.719, "c": 11.197}, "sites": [["Cs", "4c", 0, 0.2606, 0.25], ["Mn", "4c", 0, 0.5406, 0.25], ["Cm", "4a", 0, 0, 0], ["Se", "4c", 0, 0.9473, 0.25], ["Se", "8f", 0, 0.3788, 0.5589]], "relaxed_in": "r²SCAN+rVV10", "starting_structure": "a guess, made by putting other elements into another crystal's structure, with its cell estimated from like compounds, by learned potentials and a fit to DFT's volumes"}, "values": {"neel_temperature_K": null}, "ground_state": {"method": "r²SCAN+rVV10", "program": "dft", "energy_above_hull_meV_per_atom": 0, "magnetic_order": "antiferromagnetic", "kind_of_order_is_decided_in_this_method": false}, "notes_on_the_results": {"notes": ["Because of the f moments of Cm, none of the figures below is given as a value.", "In this calculation it is an insulator. Its spins are Mn 4.86 and Cm 6.96 μB, with what they induce around them. Spin–orbit coupling is left out, and the functional describes the f moments of Cm badly, so what follows may be far from the truth.", "The chief couplings in meV, each with the first atom's number of such neighbours and how their spins lie: Mn–Cm −15.1 (4 at 3.57 Å, half opposed); Mn–Mn −17.1 (2 at 4.24 Å, opposed), −3.5 (2 at 5.74 Å, parallel), −4.1 (4 at 7.14 Å, opposed), −0.14 (4 at 8.90 Å, half opposed); Cm–Cm −2.2 (2 at 4.24 Å, opposed).", "All of one atom's couplings add up to: Mn +48.5, Cm +8.47 meV. In such a sum each counts as positive where it favours this order. The model fades them out between 7 and 14 Å, and each sum is of the faded ones, though the chief couplings are given whole. Pairs that the crystal's symmetry relates have different couplings in this order, which no Heisenberg model on a rigid lattice would give. The couplings are therefore averaged, and then add up to: Mn +44.0, Cm +3.92 meV. In the model, parallel spins lie 58 meV per spin above this order, with the structure held.", "Cooled in UppASD, the model ends in a spiral or canted state, 8.0 meV per spin below this order. That gain is 40.2% of the cooled state's energy. In that state the Mn–Cm pairs at 3.57 Å that are parallel in this order have a mean cosine of −0.51, and the Mn–Cm pairs at 3.57 Å that are opposed in this order have a mean cosine of −0.51. That is for the averaged couplings. With those that were calculated, a small turn lowers this order's energy markedly, so a canted state or another order may lie lower.", "In a classical Monte Carlo (UppASD) the cooled state orders at 37 K, against 170 K in mean field. That state isn't the collinear order that was calculated. Couplings from small turns may not hold so far from the calculated order, so they suggest only that turning some spins would lower it. In one direction its order has next to no stiffness, since its layers or chains are hardly coupled or since couplings cancel, and a lone layer or chain of such spins never quite orders. So the Monte Carlo's figure is only an estimate: the temperature at which the order spreads across the finite sample that was simulated, or across one of its layers. Whether and where the real crystal orders would depend on its anisotropy and on quantum fluctuations, which are left out. The Curie–Weiss temperature is −305 K for these classical spins.", "With the same couplings, quantum spins that all had one S would have mean-field and Curie–Weiss temperatures (S + 1)/S times as large as these classical ones. But the model's moments differ in size, and if the real spins do too, no such factor holds.", "The remaining notes are on the crystal's structure and ground state.", "The magnetic order is undecided, since the lowest states are too close to rank with confidence.", "In rougher runs, whose k-points may differ, another magnetic order lies only 1.0 meV per Mn or Cm atom above the one that is given, and has a gap in r²SCAN+rVV10 that is about 0.8 eV narrower.", "In its magnetic order, a distortion shifts atoms by up to 0.01 Å, which is averaged out in the structure that is given."]}, "run_times": {"this_property": ["r²SCAN single point (24 atoms, 24 k-points, spin-polarised, light settings): 69 s on 16 vCPUs (Intel Xeon).", "r²SCAN single point with exchange couplings (24 atoms, 36 k-points, spin-polarised): 21 min on 32 vCPUs (Intel Xeon).", "UppASD, classical Heisenberg Monte Carlo temperature scan with the model's ground state (8 spins and 496 couplings per cell, supercells of some thousands of spins): 50 s on 16 vCPUs (Intel Xeon).", "Together these used 12 vCPU-hours."]}}